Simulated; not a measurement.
{"formula": "Sc6Au2ON", "space_group": "Fm-3m", "property": "optical response and colour of a metal", "method": {"name": "r²SCAN", "program": "dft", "known_error": "In our tests on 21 metals, its reflectance near 633 nm missed the measured one by 4 percentage points in the median, but by 19 to 28 in copper, TiN and AuAl₂, and in an earlier test by 38 in VN."}, "notes": ["The spectrum is that of independent particles, without local fields or spin–orbit coupling. The free electrons' damping isn't calculated, but taken as 0.1 eV. The transitions between bands are smeared by 0.1 eV, and their lifetimes, which would smooth peaks and dips, are left out.", "A reflectance is a flat surface's at normal incidence, and the colour is that of its mirror reflection in daylight. They and ε are means over polarisations. The film is free-standing and has that mean ε, and the sunlight is AM1.5G. The sphere is far smaller than the wavelength, and a value for a range is a mean over photon energy. The dip is the lowest clear local minimum from 390 to 750 nm, and its place is only rough.", "r²SCAN puts the filled d bands of Au too high, so any transitions from them begin too low, in a true metal by some tenths of an eV.", "The lowest plasmon is taken as the first energy at which ε₁ rises through zero with an ε₂ under 2, or under 5 if that zero is sharp. The strongest peak of energy loss can lie far higher. Over 8 eV ε₁ often grazes zero, so the plasmon can be many eV wide, and another zero could have counted. Its energy hasn't been tested against measurement."], "structure": {"cell": {"a": 8.735}, "sites": [["Sc", "24e", 0.2521, 0, 0], ["Au", "8c", 0.25, 0.25, 0.25], ["O", "4a", 0, 0, 0], ["N", "4b", 0.5, 0.5, 0.5]], "relaxed_in": "r²SCAN", "starting_structure": "a calculated one from the Alexandria database"}, "values": {"unscreened_plasma_energy_of_free_electrons_eV": 2.37, "lowest_plasmon_eV": 12.98, "interband_onset_eV": null, "reflectance_percent": {"450 nm": 42, "550 nm": 51, "633 nm": 50, "650 nm": 48}, "permittivity_at_633_nm": {"ε1": 5.8, "ε2": 20}, "dip_in_reflectance": {"wavelength_nm": 410, "reflectance_percent": 22}, "interband_ε2": {"0.5 eV": 33, "0.75 eV": 16, "1 eV": 15, "1.25 eV": 14, "1.5 eV": 14, "2 eV": 19, "3 eV": 4.6, "5 eV": 9.3}, "colour_CIELAB": {"L*": 76, "a*": -6, "b*": 10, "C*": 12}, "sunlight_absorbed_by_an_opaque_piece_percent": 54, "daylight_through_a_10_nm_film_percent": 28, "absorption_of_a_small_sphere_in_water_um2_per_um3": {"400 to 700 nm": 21, "700 to 1350 nm": 6.4}, "mean_interband_ε2_from_800_to_2500_nm": 17}, "ground_state": {"method": "r²SCAN", "program": "dft", "energy_above_hull_meV_per_atom": 32, "magnetic_order": "none"}, "notes_on_the_results": {"notes": ["The mean ε₁ first rises through zero at 0.82 eV, but with an ε₂ of 15 that is too damped to count as a plasmon. The lowest zero that is sharp, or has little loss, is the plasmon at 12.98 eV.", "Up to 8 eV, the mean ε₂ of the transitions between bands has local peaks of 19 at 2.0 eV, 12 at 3.4 eV and 10 at 5.5 eV. It is already over 1 at 0.3 eV, the lowest energy that is looked at, so no onset is given. A clear window, in which it stays under 1 just above the plasmon, is looked for only where the plasmon lies under 5 eV.", "Between 0.5 and 5 eV, a small sphere of it in water absorbs with its most prominent peak at 2.83 eV, where its cross-section for each volume is 41 μm² per μm³ and ε is −0.57 + 6.0i. The sphere's plasmon needs ε₁ near −3.5 and a small ε₂."]}, "run_times": {"this_property": ["r²SCAN single point with independent-particle optics (10 atoms, 7×7×7 k-mesh, 138 bands, k·p interpolation between the k-points): 48 s on 4 vCPUs (AMD EPYC)."]}}